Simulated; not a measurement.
{"formula": "Mg4ZnO5", "space_group": "C2/m", "property": "point defect", "of": {"defect": "interstitial O"}, "method": {"name": "r²SCAN supercell at one k-point, searched from several starting structures in PBEsol, corrected for its size, and set against HSE06's band edges", "program": "VASP 6.6.1, with our DFT code for the band edges and the permittivity, and pydefect 0.10.1 for the correction", "known_error": "This sort of defect wasn't checked systematically, but donors' levels deeper than 0.1 eV were 0.4 eV from measured ones on average, and anion vacancies' 0.6 eV; formation energies were 0.5 eV off for Schottky and Frenkel pairs, nearly all in halides, and a like calculation of neutral oxygen vacancies was 0.8 eV off."}, "notes": ["Charges from +2 to −2 were calculated, in a supercell of 100 atoms whose images lie 9.9 Å apart. There, at one mean-value k-point, away from Γ, VASP relaxed 16 defect structures with PBEsol, and then, with r²SCAN, the best at each charge that the defect held. A relaxation stops, often at its first step in the second functional, once it is predicted to gain under 4 meV more in the first or 8 meV in the second, and that gain is counted. One that runs out of steps may have up to 50 meV left. The size correction (after Kumagai and Oba) uses a static permittivity of 11.5 to 12.3 by axis.", "O₂ is taken as no richer than at 1000 K and 1 bar, and all else is at 0 K.", "The remaining notes are on the crystal's structure and ground state.", "The gap in r²SCAN is typically 20 to 30% too narrow, by our tests."], "structure": {"cell": {"a": 9.89, "b": 2.984, "c": 7.304, "beta": 119.53}, "sites": [["Mg", "4i", 0.2017, 0, 0.7996], ["Mg", "4i", 0.4016, 0, 0.602], ["Zn", "2a", 0, 0, 0], ["O", "2c", 0, 0, 0.5], ["O", "4i", 0.2013, 0, 0.303], ["O", "4i", 0.3974, 0, 0.1022]], "relaxed_in": "r²SCAN", "starting_structure": "a calculated one from the Alexandria database"}, "values": {"host_band_gap_eV": 5.4, "stable_charges": null, "transition_levels": [{"charges": "0/-2", "above_valence_band_eV": 4.27, "below_conduction_band_eV": 1.13}], "formation_energy_with_fermi_level_at_valence_band_top_eV": {"0": 3.58, "-1": 7.94, "-2": 12.12}, "formation_energy_with_fermi_level_in_mid_gap_eV": 3.58, "growth_for_these_energies": {"favours_the_defect": "most", "chemical_potentials_from_elements_at_0_K_eV": {"O": -1.1}, "in_equilibrium_with": ["the phases into which the crystal would decompose, in its place", "O₂ gas at 1000 K and 1 bar"]}, "opposite_growth": {"chemical_potentials_from_elements_at_0_K_eV": {"O": -3.27}, "in_equilibrium_with": ["the phases into which the crystal would decompose, in its place", "elemental Zn", "solid ZnO from the Materials Project"], "adds_to_formation_energy_eV": 2.17}, "capture_of_a_carrier": {"charge_before": -2, "captures": "hole", "zero_phonon_line_eV": 4.18, "relaxation_energy_eV": 1.84, "mean_phonon_energy_meV": 54, "huang_rhys_factor": 34.4, "classical_barrier_to_nonradiative_capture_eV": 0.75, "emission_peak_if_radiative_eV": 2.34, "emission_width_at_300_K_eV": 0.84}}, "ground_state": {"method": "r²SCAN", "program": "our DFT code", "energy_above_hull_meV_per_atom": 18, "magnetic_order": "none"}, "notes_on_the_results": {"notes": ["Aligned by the mean electrostatic potential, HSE06's valence-band top lies 0.93 eV below r²SCAN's, and its conduction-band bottom 0.14 eV above r²SCAN's, whose gap is 4.33 eV with the supercell's settings. Unless it is said below, a deep level stays put while those edges move, so its depth changes by that edge's shift.", "The level (0/−2) takes more than one electron at once, but there the charge −1 lies 0.09 eV higher, so near that a negative U isn't shown. It isn't known whether the defect can turn positive.", "At a charge of −2, it has 2 Zn at 1.82 Å and 2 Mg at 1.86 Å. At a charge of 0, it has 1 O at 1.44 Å, and one O atom has moved 0.7 Å away from it.", "At a charge of +2 it or the atoms near it can rearrange, but the best such structure that was found seems to miss being stable by 0.60 eV (which isn't settled) where it comes nearest: it has 1 O at 1.42 Å, and one O atom has moved 0.7 Å away from it.", "These energies put the crystal 18 meV per atom above its competing phases of other formulas, which is within the functional's error, so it is taken as level with them, which narrows the chemical potentials' range or fixes them. From its element at 0 K, whatever else that would form, it costs 1.10 eV less.", "At a charge of −2 the defect can capture a hole from the valence-band top, which frees 4.18 eV. The atoms then move, by 4.8 amu^½ Å in mass-weighted distance, and give 1.84 eV to phonons, so the emission peaks at 2.34 eV. Of that relaxation, 0.47 eV is the correction for the cell's size, mostly for the ions' polarisation beyond it. The motion and its forces are only those within the cell. By the forces that set off that motion, the phonons' mean energy is 54 meV, and so the Huang–Rhys factor is 34. That makes the band 0.74 eV wide at half its height in the cold, and 0.84 eV at 300 K. The two states' parabolas cross 0.75 eV up, which is the classical barrier to capture without light. Any error in HSE06's gap passes into these energies. This capture is at the level (−1/−2), 4.18 eV above the valence-band top and 1.21 eV below the conduction-band bottom. That isn't among the levels above, since the state at a charge of −1 seems to miss being stable by 0.09 eV (which isn't settled) where it comes nearest. In that state, with one unpaired electron and 93% of the atoms' spin on three O, it has 2 Zn at 1.84 Å, 2 O at 2.07 Å and 2 Mg at 2.16 Å. Stiff modes rule the phonons' mean energy, so the Huang–Rhys factor is a lower bound. The hole is taken from its band's edge, though by this method it first traps itself in this crystal, by 0.56 eV, which would lower the zero-phonon line by as much. In our tests in GaN, this method's emission peaks were 0.15 to 0.9 eV too low.", "This method gives each carrier all of its band edge's move from r²SCAN to HSE06, or none of it, though a carrier may really take a part. Carriers in a wide orbital are given all of it, which raises the calculated state by 1.9 eV at a charge of +2 and 0.9 eV at +1, and may be too much. So the energy at a charge of +2 or +1 turns on that, and isn't settled. That leaves the list of stable charges unsettled.", "These numbers aren't settled, and are only for information. The charges that came out stable are 0 and −2. With the Fermi level at the valence-band top, the formation energy came out at 4.18 eV at a charge of +2 and 3.63 eV at +1.", "Each charge's spin was chosen at a k-point that splits degenerate levels, and in PBEsol unless another came close there, so a higher one may be the true one. Only its likeliest places were calculated, so a lower one may have been missed. Only the nearest neighbours are listed, so longer bonds may be left out. HSE06 often makes so wide a gap too narrow, by a few tenths of an eV or, in the widest, by over 2 eV, so levels may lie further from one edge or both than is given, and one just inside the true gap may be missed. The edges' error also passes into the formation energies of charged states, and of those with a shallow or localised carrier."]}, "run_times": {"this_property": ["Our DFT code, r²SCAN single point (10 atoms, 108 k-points): 5 s on 4 vCPUs (Intel Xeon 6975P-C).", "Our DFT code, HSE06 single point with band energies (10 atoms, 81 k-points, bands at 4 k-points): 25 s on 16 vCPUs (AMD EPYC).", "Our DFT code, r²SCAN single point with band energies (10 atoms, 225 k-points, bands at 4 k-points): 6 s on 4 vCPUs (AMD EPYC 9R45).", "Our DFT code, r²SCAN DFPT Γ-point phonons, permittivity and Born charges with their ground state (10 atoms, 108 k-points, further k-points of its own for the field's response): 68 s on 4 vCPUs (Intel Xeon Platinum 8488C).", "pydefect, finite-size charge corrections, 17 runs: 2 to 4 s each on 4 vCPUs (AMD EPYC), summing to 47 s.", "Its runs, timed or not, include those on the perfect crystal, and any on an element, but not those behind its hull of competing phases."]}}